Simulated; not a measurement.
{"formula": "MgTe", "space_group": "F-43m", "property": "surface energy and band edges", "of": {"face": "(2 1 0)", "terminations": ["half a plane of Mg, with Te at 0.72 Å beneath it as cut", "half a plane of Mg, with Te at 0.72 Å beneath it as cut"]}, "method": {"name": "r²SCAN+rVV10 on a slab, with HSE06 for the band edges that are marked so", "program": "dft", "known_error": "In our tests on ten faces, ionisation energies were on average 0.4 eV off in HSE06 and 0.8 in r²SCAN, and up to 1.1 and 1.7 too low (MgO), and seven faces' affinities 0.3 and 0.4 eV off on average, and up to 0.9 and 1.2; the surface energy is untested."}, "notes": ["The band edges are the crystal's own, and leave out the face's states in the gap, which either side may hold.", "The cut leaves half of one plane on each side, and a face that ends in a whole plane can have very different values.", "The cut breaks 8.6 Mg–Te (2.79 Å) bonds per nm², for the two new faces together.", "The slab's two sides end in the same planes, but their atoms may lie differently, so its energy and stress are their means, and any pair of numbers has one for each.", "The slab is bare and stoichiometric. A learned potential (PET-OMat) chose its cut and starting positions, from which r²SCAN+rVV10 relaxed it, with its middle held. A reconstruction may have been missed.", "The remaining notes are on the crystal's structure and ground state.", "The gap in r²SCAN+rVV10 is typically 20 to 30% too narrow, by our tests.", "With spin–orbit coupling a gap in r²SCAN+rVV10 is usually too narrow, so it needn't be nearer the real one than the gap without."], "caution": "Some of these results are doubtful; see the notes after them.", "structure": {"cell": {"a": 6.441}, "sites": [["Mg", "4a", 0, 0, 0], ["Te", "4c", 0.25, 0.25, 0.25]], "relaxed_in": "r²SCAN+rVV10", "starting_structure": "a calculated one from the Open Quantum Materials Database", "slab": {"atoms": 60, "thickness_A": 21.6, "surface_cell": {"a": 7.89, "b": 12.05, "gamma": 102.6}}}, "values": {"mean_surface_energy_J_per_m2": 0.62, "ionisation_energy_eV": [6.36, 6.23], "electron_affinity_eV": [3.26, 3.13], "ionisation_energy_hse06_eV": [6.59, 6.46], "electron_affinity_hse06_eV": [3.26, 3.13], "filled_surface_states_above_valence_top_eV": 0.39, "mean_tensile_surface_stress_averaged_over_directions_N_per_m": 0.5, "outer_atoms_move_out_from_slab_middle_A": [{"Mg": -1.48}, {"Mg": -1.0}]}, "ground_state": {"method": "r²SCAN+rVV10", "program": "dft", "energy_above_hull_meV_per_atom": 0, "magnetic_order": "none"}, "notes_on_the_results": {"notes": ["Relaxing forms new Mg–Te bonds of 2.82 Å in place of severed ones.", "It moves Mg atoms by up to 2.8 Å, so the values are of a face that has rearranged, and may no longer end as it was cut.", "The values leave out spin–orbit coupling, which takes the crystal's gap from 3.10 to 2.84 eV, and can move both band edges.", "Another cut of this face gives 0.66 J/m², as the mean of its two sides.", "Another cut of this face gives 0.72 J/m²."]}, "run_times": {"this_property": ["The learned potential PET-OMat, first guess at the structure, which DFT may not use (2 atoms): 10 s on 4 vCPUs (AMD EPYC).", "The learned potential PET-OMat, screening and relaxations of candidate slabs, 4 runs (at most 128 atoms): from 26 s (1 face) to 65 s (7 faces) on 16 vCPUs (AMD EPYC), summing to 3.1 min.", "r²SCAN+rVV10 relaxation in a fixed cell, 10 runs (cell with vacuum): from 11 s (14 atoms, 12 k-points, 4 steps) to 2.0 min (44 atoms, 6 k-points, 10 steps) on 16 vCPUs (AMD EPYC), summing to 9.2 min.", "r²SCAN+rVV10 single point, 10 runs: from 6 s (4 atoms, 128 k-points) to 41 s (20 atoms, 16 k-points, cell with vacuum) on 4 vCPUs, summing to 3.0 min.", "r²SCAN+rVV10 single point, 18 runs: from 15 s (2 atoms, 3,168 k-points) to 3.3 min (60 atoms, 35 k-points, cell with vacuum) on 16 vCPUs (AMD EPYC), summing to 17 min.", "r²SCAN+rVV10 single point with band energies, 5 runs (cell with vacuum): from 28 s (20 atoms, 20 k-points, bands at 22 k-points) to 2.7 min (60 atoms, 8 k-points, bands at 14 k-points) on 16 vCPUs (AMD EPYC), summing to 8.0 min.", "r²SCAN+rVV10 single point with band energies, 2 runs (2 atoms, bands at 1 k-point): 4 s (4×4×4 k-mesh) and 4 s (5×5×5 k-mesh) on 4 vCPUs (AMD EPYC).", "HSE06 single point (2 atoms, 4×4×4 k-mesh): 4 s on 16 vCPUs (AMD EPYC).", "HSE06 single point, 4 runs (cell with vacuum): from 70 s (14 atoms, 6 k-points) to 8.4 min (44 atoms, 2 k-points) on 16 vCPUs (AMD EPYC), summing to 21 min.", "HSE06 single point (44 atoms, 2 k-points, cell with vacuum): 8.1 min on 32 vCPUs (AMD EPYC).", "Together these used 20 vCPU-hours.", "These runs were for 6 cuts of its faces together."]}}